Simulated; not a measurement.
{"formula": "Rb2KScBr6", "space_group": "P2_1/c", "property": "spin–orbit splittings at the band edges", "method": {"name": "r²SCAN with spin–orbit coupling", "program": "dft", "known_error": "In our tests on 11 semiconductors with no atom heavier than tellurium, r²SCAN's split-off energies were typically 5% under the measured ones (in Carrier and Wei, arXiv:cond-mat/0403409), while its gaps are usually too narrow, and its spin splittings have had only one test against measurement (Sakano et al., arXiv:1205.3005)."}, "notes": ["The bands, and so the gap, were made self-consistent with spin–orbit coupling, with no atom moved.", "The crystal has an inversion, which with time reversal keeps every level twofold, so no band's spins are split.", "The remaining notes are on the crystal's structure and ground state.", "The gap of a halide in r²SCAN+rVV10 is typically 25 to 35% too narrow, by our tests."], "caution": "The crystal's structure or ground state is in some doubt; see the notes after the results.", "values": {"r²SCAN_gap_without_the_coupling_eV": 3.84, "r²SCAN_gap_with_the_coupling_eV": 3.74, "valence_top_at": "Γ", "conduction_bottom_at": "Γ", "valence_spin_splitting_meV": 0, "valence_spin_splitting_coefficient_α_eV_Å": 0, "conduction_spin_splitting_meV": 0, "conduction_spin_splitting_coefficient_α_eV_Å": 0}, "structure": {"cell": {"a": 7.596, "b": 8.206, "c": 13.537, "beta": 124.47}, "sites": [["Rb", "4e", 0.283, 0.0805, 0.753], ["K", "2a", 0, 0, 0], ["Sc", "2d", 0.5, 0, 0.5], ["Br", "4e", 0.1779, 0.0214, 0.2723], ["Br", "4e", 0.2539, 0.6692, 0.0444], ["Br", "4e", 0.3827, 0.2214, 0.0478]], "relaxed_in": "r²SCAN+rVV10", "starting_structure": "a calculated one from the Open Quantum Materials Database"}, "ground_state": {"method": "r²SCAN+rVV10", "program": "dft", "energy_above_hull_meV_per_atom": 12, "magnetic_order": "none"}, "notes_on_the_results": {"notes": ["Without the coupling, neither edge is a threefold level that lies clear of the other bands, so no split-off energy is given.", "The remaining notes are on the crystal's structure and ground state.", "Learned potentials relaxed some other structures of this formula and put them higher, and DFT didn't calculate them, so one may still be lower."]}, "run_times": {"this_property": ["r²SCAN single point (20 atoms, 18 k-points): 27 s on 4 vCPUs (Intel Xeon).", "r²SCAN single point (20 atoms, 60 k-points): 8 s on 16 vCPUs (AMD EPYC).", "r²SCAN single point with band energies, 2 runs (20 atoms, 18 k-points): 11 s (bands at 46 k-points) and 12 s (bands at 35 k-points) on 16 vCPUs (AMD EPYC).", "r²SCAN+SOC single point with band energies (20 atoms, 18 k-points, with a search for the band edges over many further k-points): 38 s on 16 vCPUs (AMD EPYC).", "Together these used 20 vCPU-minutes."]}}